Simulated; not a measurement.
{"formula": "Ba3LaMg4", "space_group": "P4/mmm", "property": "magnetic moments under pressure", "method": {"name": "r²SCAN, from cells of slightly less and more volume with the shape and atoms relaxed, at 0 K", "program": "dft", "known_error": "In our tests of r²SCAN on three strongly magnetic metals, the net moment's fall with pressure was within 12% of the measured one in two of them, but three times too small in YFe₂, and in 29 crystals whose d ln m/d ln V was 1 or more, another meta-GGA found no magnetic order in half, and typically differed by a factor of two in the rest."}, "caution": "The crystal's structure or ground state is in some doubt; see the notes after the results.", "structure": {"cell": {"a": 4.247, "c": 17.338}, "sites": [["Ba", "1a", 0, 0, 0], ["Ba", "2g", 0, 0, 0.2624], ["La", "1b", 0, 0, 0.5], ["Mg", "2h", 0.5, 0.5, 0.1293], ["Mg", "2h", 0.5, 0.5, 0.3983]], "relaxed_in": "r²SCAN", "starting_structure": "a calculated one from the Alexandria database"}, "values": {"log_moment_slope_with_log_volume": 1.55, "hydrostatic_bulk_modulus_GPa": 19.8}, "ground_state": {"method": "r²SCAN", "program": "dft", "energy_above_hull_meV_per_atom": 35, "magnetic_order": "ferromagnetic"}, "notes_on_the_results": {"notes": ["With 2% less and more volume (steps of 0.02 in ln V), and the shape and atoms relaxed, in the same magnetic order, the pressure changes by +0.41 and −0.38 GPa, which is a bulk modulus of 19.8 GPa. Each 1% of volume changes a by 0.34% and c by 0.32%.", "The integral of the spin density's size, which is 0.06 μB per atom, changes by −3.10% when squeezed and by +3.12% when stretched, so d ln m/d ln V is 1.55. The net moment changes by −0.007 and +0.007 μB per formula unit.", "The remaining notes are on the crystal's structure and ground state.", "DFT often gives a metal weak moments that the real one lacks, so this one's may not be real."]}, "run_times": {"this_property": ["r²SCAN relaxation in a fixed cell, 7 runs (8 atoms, 256 k-points, spin-polarised): from 11 s (1 step) to 31 s (3 steps) on 16 vCPUs (AMD EPYC), summing to 2.1 min."]}}